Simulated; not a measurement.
{"formula": "Er2(C2O4)(HPO3)2·4H2O", "space_group": "P-1", "property": "electric field gradients and quadrupole couplings", "method": {"name": "r²SCAN", "program": "our DFT code", "known_error": "In our tests on 74 crystals, 83 quadrupole couplings of various elements lay typically 10% from the measured ones, and within 25% four times in five, though small ones can be far off."}, "notes": ["The gradients are for atoms at rest. Vzz is the tensor's principal value of largest size. A coupling is the size of eQVzz/h, for the isotope's tabulated quadrupole moment Q (Stone, IAEA, INDC(NDS)-0833, 2021). A site's number counts its element's sites in the structure's order.", "Our tests had no ²H. Where water or a CH₃, NH₃ or NH₄ group turns, a measured coupling is an average, and can be far smaller.", "Any hyperfine field from the 4f moments of Er is left out.", "The remaining notes are on the crystal's structure and ground state.", "Er is calculated as trivalent, with its 4f electrons held in the core, so their moment and levels are left out. Its PAW file is pslibrary's, regenerated with an added f projector that was set by agreement with VASP.", "The gap in r²SCAN is usually too narrow, but the 4f levels that are left out, above all Pr's and Tb's, can really lie inside a wide gap, and make the real one narrower still."], "caution": "Some of these results are doubtful; see the notes after them.", "structure": {"cell": {"a": 6.395, "b": 6.801, "c": 7.5, "alpha": 110.76, "beta": 94.67, "gamma": 91}, "sites": [["Er", "2i", 0.1228, 0.2211, 0.4338], ["H", "2i", 0.1655, 0.5162, 0.8169], ["H", "2i", 0.275, 0.3202, 0.8519], ["H", "2i", 0.391, 0.7094, 0.2957], ["H", "2i", 0.5465, 0.152, 0.9314], ["H", "2i", 0.5435, 0.7628, 0.8722], ["C", "2i", 0.0646, 0.9074, 0.0011], ["P", "2i", 0.3327, 0.747, 0.4794], ["O", "2i", 0.0597, 0.7553, 0.8448], ["O", "2i", 0.1642, 0.9227, 0.1559], ["O", "2i", 0.1796, 0.5671, 0.4702], ["O", "2i", 0.1987, 0.9428, 0.5371], ["O", "2i", 0.2002, 0.3688, 0.7567], ["O", "2i", 0.4229, 0.212, 0.9926], ["O", "2i", 0.4672, 0.2289, 0.3897]], "relaxed_in": "r²SCAN", "starting_structure": "a measured one from the Crystallography Open Database"}, "values": {"sites": {"Er": {"Vzz_1e21_V_per_m2": null}, "H1": {"Vzz_1e21_V_per_m2": 3.36, "asymmetry": 0.14, "isotope": "2H", "quadrupole_coupling_size_MHz": 0.232, "highest_NQR_line_MHz": 0.182}, "H2": {"Vzz_1e21_V_per_m2": 3.27, "asymmetry": 0.13, "isotope": "2H", "quadrupole_coupling_size_MHz": 0.226, "highest_NQR_line_MHz": 0.177}, "H3": {"Vzz_1e21_V_per_m2": 1.76, "asymmetry": 0.02, "isotope": "2H", "quadrupole_coupling_size_MHz": 0.121, "highest_NQR_line_MHz": 0.092}, "H4": {"Vzz_1e21_V_per_m2": 3.98, "asymmetry": 0.14, "isotope": "2H", "quadrupole_coupling_size_MHz": 0.275, "highest_NQR_line_MHz": 0.216}, "H5": {"Vzz_1e21_V_per_m2": 3.83, "asymmetry": 0.14, "isotope": "2H", "quadrupole_coupling_size_MHz": 0.265, "highest_NQR_line_MHz": 0.208}, "C": {"Vzz_1e21_V_per_m2": 3.9, "asymmetry": 0.33}, "P": {"Vzz_1e21_V_per_m2": 2.49, "asymmetry": 0.92}, "O1": {"Vzz_1e21_V_per_m2": -11.2, "asymmetry": 0.66, "Vzz_axis": "at 87° to its shortest bond (to C)", "isotope": "17O", "quadrupole_coupling_size_MHz": 6.91, "highest_NQR_line_MHz": 1.93}, "O2": {"Vzz_1e21_V_per_m2": -12.1, "asymmetry": 0.48, "Vzz_axis": "at 86° to its shortest bond (to C)", "isotope": "17O", "quadrupole_coupling_size_MHz": 7.5, "highest_NQR_line_MHz": 2.16}, "O3": {"Vzz_1e21_V_per_m2": 7.88, "asymmetry": 0.24, "Vzz_axis": "towards a neighbouring P", "isotope": "17O", "quadrupole_coupling_size_MHz": 4.88, "highest_NQR_line_MHz": 1.45}, "O4": {"Vzz_1e21_V_per_m2": 7.84, "asymmetry": 0.33, "Vzz_axis": "towards a neighbouring P", "isotope": "17O", "quadrupole_coupling_size_MHz": 4.85, "highest_NQR_line_MHz": 1.43}, "O5": {"Vzz_1e21_V_per_m2": -13.3, "asymmetry": 0.72, "Vzz_axis": "at 89° to the line to its nearest atom, an H", "isotope": "17O", "quadrupole_coupling_size_MHz": 8.22, "highest_NQR_line_MHz": 2.28}, "O6": {"Vzz_1e21_V_per_m2": -15.4, "asymmetry": 0.73, "Vzz_axis": "at 89° to the line to its nearest atom, an H", "isotope": "17O", "quadrupole_coupling_size_MHz": 9.53, "highest_NQR_line_MHz": 2.64}, "O7": {"Vzz_1e21_V_per_m2": 7.83, "asymmetry": 0.25, "Vzz_axis": "towards a neighbouring P", "isotope": "17O", "quadrupole_coupling_size_MHz": 4.85, "highest_NQR_line_MHz": 1.44}}}, "ground_state": {"method": "r²SCAN", "program": "our DFT code", "energy_above_hull_meV_per_atom": 114, "magnetic_order_without_4f_moments": "none"}, "notes_on_the_results": {"notes": ["In 10²¹ V/m², Vzz comes out as +4.25 (asymmetry 0.26) at Er. That isn't given as a value, since the 4f electrons are frozen as a round shell, which leaves out their own gradient.", "By Löwdin's projections, O2's p orbital along the axis of Vzz holds 1.80 electrons, and the two across it 1.50 each on average; O5's p orbital along the axis of Vzz holds 1.93 electrons, and the two across it 1.57 each on average; O6's p orbital along the axis of Vzz holds 1.96 electrons, and the two across it 1.56 each on average. These counts move charge from anions to cations, so they compare only between sites with like neighbours, and to about 0.03 electron. In our tests such counts followed large changes of a gradient, but not always those of about 10%.", "Where the asymmetry is near 1, Vzz's sign and axis say little."]}, "run_times": {"this_property": ["Our DFT code, r²SCAN single point with electric field gradients (30 atoms, 120 k-points): 13 s on 16 vCPUs (AMD EPYC).", "Our DFT code, r²SCAN single point (30 atoms, 120 k-points): 23 s on 16 vCPUs (AMD EPYC).", "Together these used 9.6 vCPU-minutes."]}}